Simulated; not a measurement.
{"formula": "CeMo2Si2C", "space_group": "P4/mmm", "property": "Bader charges", "method": {"name": "r²SCAN, with Bader's analysis of the density", "program": "our DFT code", "known_error": "In our tests on over 100 crystals, our DFT code's and VASP's mean charges of an element differed by 0.01 e in the median, and by about 0.3 e at most, in perchlorates, where our DFT code's match a calculation with all the electrons."}, "notes": ["A Bader charge is not an oxidation state: in a salt it's usually smaller, and in an alloy it also counts how the atoms share the space.", "Our own script averages the atoms' charges, and gives any maximum of the density on a bond between two like atoms of a non-metal or metalloid to those atoms.", "Electrons between the atoms, as in an electride, count as an atom's unless the density has a maximum there.", "The remaining notes are on the crystal's structure and ground state.", "r²SCAN leaves the 4f electron of trivalent Ce at the Fermi level, which can make an insulator a metal. A partly filled 4f shell has several states in r²SCAN, and a calculation can end in one that is up to 0.1 eV per atom above the lowest.", "r²SCAN can give a metal moments that are too large, or that the real one lacks, and can choose the wrong order."], "structure": {"cell": {"a": 4.218, "c": 5.357}, "sites": [["Ce", "1a", 0, 0, 0], ["Mo", "2e", 0, 0.5, 0.5], ["Si", "2h", 0.5, 0.5, 0.2215], ["C", "1b", 0, 0, 0.5]], "relaxed_in": "r²SCAN", "starting_structure": "a calculated one from the Materials Project"}, "values": {"mean_charges_e": {"Ce": 1.55, "Mo": 0.61, "Si": -0.65, "C": -1.48}, "mean_basin_volumes_Å3": {"Ce": 19.3, "Mo": 14.8, "Si": 17.8, "C": 10.7}}, "ground_state": {"method": "r²SCAN", "program": "our DFT code", "energy_above_hull_meV_per_atom": 0, "magnetic_order": "antiferromagnetic"}, "run_times": {"this_property": ["Our DFT code, r²SCAN single point with Bader charges (12 atoms, 432 k-points, spin-polarised): 44 s on 16 vCPUs (AMD EPYC)."]}}